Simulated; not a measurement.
{"formula": "Li2NdDyO2Se2", "space_group": "P4mm", "property": "refractive index and optical absorption", "method": {"name": "r²SCAN by independent particles, moved to HSE06's gap, without excitons, local fields, phonons or spin–orbit coupling", "program": "our DFT code", "known_error": "We have no test with 4f electrons held in the core, and in our tests on 54 other crystals with direct gaps over 1.2 eV, it missed the refractive index measured below the gap by 3% on average."}, "notes": ["The 4f electrons of Nd and Dy are held in the core, so every transition from or to them is missing, and the real crystal can absorb light below these onsets.", "The onsets share the error of HSE06's gap. In our tests on six semiconductors with 4f electrons in the core, HSE06's gap was narrower than the measured one, mostly an edge of absorption, by 0.35 eV on average and by up to 0.6.", "The remaining notes are on the crystal's structure and ground state.", "Nd and Dy are calculated as trivalent, with their 4f electrons held in the core, so those moments and levels are left out. Their PAW files are pslibrary's, regenerated with an added f projector that was set by agreement with VASP.", "The gap in r²SCAN is usually too narrow, but the 4f levels that are left out, above all Pr's and Tb's, can really lie inside a wide gap, and make the real one narrower still."], "values": {"refractive_index_at_long_wavelengths": 2.25, "electronic_permittivity": 5.06, "refractive_index_at_589_nm": 2.34, "refractive_index_at_589_nm_by_polarisation": {"across c": 2.37, "along c": 2.27}, "birefringence_at_long_wavelengths": 0.092, "birefringence_at_589_nm": 0.107, "abbe_number": 20, "onset_of_direct_absorption_at_1_per_μm_eV": 4.36, "onset_above_band_gap_eV": 0.86, "onset_of_direct_absorption_at_10_per_μm_eV": 4.48, "direct_absorption_at_589_nm_per_μm": 0, "efficiency_of_an_ideal_solar_cell_0.5_μm_thick_by_direct_absorption_percent": 0.2}, "structure": {"cell": {"a": 3.957, "c": 8.968}, "sites": [["Li", "2c", 0.5, 0, 0], ["Nd", "1a", 0, 0, 0.3733], ["Dy", "1b", 0.5, 0.5, 0.6283], ["O", "2c", 0.5, 0, 0.5106], ["Se", "1a", 0, 0, 0.826], ["Se", "1b", 0.5, 0.5, 0.1791]], "relaxed_in": "r²SCAN", "starting_structure": "a calculated one from the Open Quantum Materials Database"}, "ground_state": {"method": "r²SCAN", "program": "our DFT code", "energy_above_hull_meV_per_atom": 14, "magnetic_order_without_4f_moments": "none"}, "notes_on_the_results": {"notes": ["Every transition is moved up by 0.35 eV, which makes the least direct gap 3.51 eV, as in HSE06. That is also its band gap, to within 0.02 eV.", "The transition across r²SCAN's least direct gap, at Γ, is weak: its Kane energy 2|p|²/m is 0.36 eV, as a mean over polarisations (0.54 across c and 0.00 along c). That is summed over the 2 transitions within about 0.03 eV of the lowest. The first transition at that point whose mean Kane energy is 1 eV or more lies 0.88 eV higher.", "Direct absorption that is under 1 per μm, but can still matter in a thick piece, begins at the least direct gap of 3.51 eV.", "Some polarisation reaches 1 per μm at 4.35 eV, and at 4.56 eV all of them do, a spread of 0.21 eV. By axis, it is first reached at 4.35 eV across c and 4.56 eV along c.", "Up to 11 eV, the mean ε₂, smoothed by 0.1 eV, has peaks of 7.8 at 5.3 eV and 8.7 at 7.5 eV."]}, "run_times": {"this_property": ["Our DFT code, HSE06 single point with band energies (8 atoms, 75 k-points, bands at 6 k-points): 93 s on 16 vCPUs (Intel Xeon).", "Our DFT code, r²SCAN single point with independent-particle optics (8 atoms, 128 k-points, 75 bands, k·p interpolation between the k-points): 37 s on 4 vCPUs (Intel Xeon).", "Our DFT code, r²SCAN single point with independent-particle optics (8 atoms, 128 k-points, 1 k-point for the optics, 25 empty bands): 15 s on 4 vCPUs (Intel Xeon).", "Together these used 28 vCPU-minutes."]}}